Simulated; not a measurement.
{"material": "amorphous Hf₆₇Al₁₈La₁₅ oxide", "nominal_atomic_percent": {"Al": 6.35, "Hf": 23.63, "La": 5.29, "O": 64.73}, "how_its_cells_were_made": "The learned potential PET-MAD-S 1.6 cooled 6 melts of about 102 atoms (starting temperature 4200 to 4500 K) at 92 to 99 K/ps, with its pressure corrected to DFT's, to 45% of their starting temperature, and then to 300 K in a few ps. VASP, in r²SCAN+rVV10 without spin, then relaxed each glass's atoms and volume at 0 K. Springs kept the hot anions from pairing. So fast a quench leaves more disorder than a real glass has, and the composition may really crystallise or unmix.", "cell": "Number 6 of 6. One cell's values scatter about the glass's.", "atoms_in_the_cell": {"Al": 6, "Hf": 24, "La": 6, "O": 66}, "structure": {"method": "A learned potential's quench, last relaxed in r²SCAN+rVV10 by our DFT code.", "cubic_cell_side_angstrom": 11.101, "positions_angstrom": {"Al": [[5.07, 6.2, 5.82], [9.03, 8.9, 8.08], [6.64, 9.0, 10.11], [0.01, 10.95, 8.03], [2.16, 1.66, 2.84], [0.85, 3.88, 2.72]], "Hf": [[6.58, 4.67, 0.26], [7.43, 10.37, 1.84], [4.04, 10.37, 2.74], [1.51, 0.59, 10.37], [10.74, 1.57, 4.78], [1.97, 10.34, 5.51], [9.03, 7.65, 1.04], [4.71, 1.6, 5.11], [8.29, 10.58, 5.03], [7.6, 2.44, 2.57], [2.57, 4.11, 9.67], [10.15, 3.08, 8.28], [7.81, 2.81, 5.7], [1.24, 6.77, 1.04], [4.33, 7.42, 1.08], [9.74, 4.64, 0.14], [6.67, 0.65, 8.32], [0.27, 6.26, 8.85], [5.36, 3.72, 8.32], [5.14, 9.74, 6.27], [9.21, 0.77, 10.38], [1.81, 4.07, 6.23], [7.18, 7.25, 4.14], [2.07, 7.29, 6.43]], "La": [[4.48, 1.63, 0.31], [0.3, 10.15, 2.29], [3.34, 9.09, 9.22], [4.31, 4.4, 3.08], [10.52, 6.55, 4.45], [7.96, 6.05, 7.93]], "O": [[10.05, 10.9, 4.03], [9.78, 4.95, 9.15], [3.25, 8.95, 6.61], [2.47, 8.23, 0.42], [5.89, 3.16, 1.54], [7.45, 0.61, 3.43], [5.04, 10.57, 4.4], [9.3, 9.64, 1.37], [9.68, 10.32, 8.84], [8.81, 3.95, 6.93], [7.21, 8.57, 0.69], [5.11, 8.1, 10.41], [11.06, 7.75, 2.28], [1.35, 10.26, 8.89], [7.3, 10.74, 10.05], [3.64, 0.31, 6.3], [0.1, 1.39, 8.87], [8.42, 6.55, 5.46], [8.62, 9.28, 6.44], [3.37, 3.94, 7.82], [8.98, 1.25, 5.96], [0.25, 2.79, 6.34], [2.01, 7.22, 8.41], [3.34, 5.95, 5.68], [6.93, 4.39, 9.38], [8.16, 1.09, 1.03], [0.92, 4.16, 8.38], [5.51, 10.88, 1.37], [8.43, 1.68, 8.65], [10.57, 6.9, 10.86], [0.3, 11.07, 6.34], [5.55, 5.88, 1.39], [5.79, 5.79, 4.27], [4.81, 8.51, 2.57], [0.99, 4.63, 4.31], [2.43, 3.31, 2.18], [3.39, 11.03, 10.34], [4.51, 4.21, 10.3], [5.43, 1.83, 9.26], [10.09, 7.5, 8.04], [2.91, 6.14, 1.98], [0.67, 5.84, 6.58], [5.79, 5.34, 7.14], [0.28, 2.22, 2.89], [10.93, 0.19, 0.23], [3.4, 3.12, 5.22], [6.07, 2.46, 6.84], [8.28, 3.87, 1.25], [2.38, 9.68, 3.65], [1.55, 5.58, 10.48], [8.98, 2.96, 4.01], [5.51, 9.97, 8.26], [3.98, 1.43, 3.19], [5.75, 7.87, 5.8], [8.16, 6.01, 0.04], [6.27, 2.83, 4.24], [7.55, 9.2, 3.66], [8.57, 6.77, 2.77], [7.67, 8.2, 8.94], [6.61, 0.11, 6.24], [0.86, 8.41, 5.37], [2.26, 2.42, 10.51], [0.0, 4.96, 1.65], [2.3, 0.4, 1.55], [9.9, 2.8, 10.46], [1.6, 0.92, 4.39]]}}, "density": {"method": "The volume that VASP's r²SCAN+rVV10 gave after the learned potential's quench.", "known_error": "It was 4% from the measured density (root mean square) in 45 oxide glasses and dense films.", "g_per_cm3": 7.69}, "thermal_conductivity": {"method": "Calculated by the harmonic theory of Allen and Feldman, in r²SCAN+rVV10 without spin, by our plane-wave PAW DFT code. That relaxed the cell's atoms again at its volume, to 0.003 eV/Å, and found its force constants by perturbation theory, at 500 eV and Γ. They were interpolated to 4×4×4 wavevectors, with the long-ranged forces of the Born charges. A mode's diffusivity sums its couplings to the others by the heat flux, and we gave that sum's delta function a Gaussian's standard deviation of 1.1 meV, which is four spacings of the lower half of the modes. The modes have Bose–Einstein statistics, and the structure is frozen at every temperature. Anharmonicity, the long free paths of sound waves, any electrons' heat and a film's interfaces are left out.", "known_error": "It usually reads low, and it failed its check on films. For about 55 bulk oxide glasses at room temperature, it gave a median 0.8 of the measured value, and 0.65 to 1.1 for eight in ten. About a quarter of those were measured as diffusivities, which we multiplied by our own heat capacities. For 19 oxide and nitride films the median was 0.8 too, but that range was 0.5 to 1.6, and it predicted the changes between one laboratory's films no better than assuming none. In–Zn and In–Ga–Zn oxides read 0.45 to 0.75, and no oxide of Hf or Zr could be checked. Other temperatures are nearly unchecked, and the cold values can be much lower still, as Si₃N₄'s was at 100 K.", "cautions": ["Some of these results are doubtful; see the notes after them."], "at_300_k_w_per_m_k": 0.773, "along_x_y_and_z_at_300_k_w_per_m_k": [0.805, 0.747, 0.766], "by_temperature_w_per_m_k": {"100 K": 0.395, "150 K": 0.535, "200 K": 0.641, "250 K": 0.718, "300 K": 0.773, "400 K": 0.842, "500 K": 0.881, "600 K": 0.905}, "notes_on_the_results": {"cautions": ["In this cell, some interpolated modes away from Γ are imaginary, and are left out."]}}, "dielectric_response": {"method": "Perturbation theory in r²SCAN+rVV10 by our DFT code, on a shifted 2×2×2 mesh, with the ions' part from the harmonic modes at Γ. One soft mode can dominate that part in a cell.", "known_error": "These weren't themselves checked against measurements. In 356 oxide cells both constants were a median 2% above those of a method in VASP, whose static constant erred by about 25% against measured oxides. That one was 1.6 to 1.8 times too high for five of nine films with much La or Zr, and only 0.4 to 0.6 of the four highest measured constants, those of Nb₂O₅, SrTa₂O₆, LaLuO₃ and a bismuth borate.", "electronic_dielectric_constant": 3.93, "static_dielectric_constant": 16.2, "mean_born_charges_e": {"Al": 2.88, "Hf": 4.74, "La": 4.24, "O": -2.37}}, "run_times": ["r²SCAN+rVV10 relaxation, perturbation theory with a field and Allen–Feldman sums in our DFT code (102 atoms): 965 s on 16 vCPUs (AMD EPYC)."]}